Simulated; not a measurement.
{"material": "amorphous SiO₂/largely crystalline HfO₂ with an oxide layer of 50% Ge and 50% V, at 3.6×10¹⁴ cations/cm²", "family": "thinner and thicker dipole layers between amorphous silica and largely crystalline hafnia", "design": {"dopant": "V", "codopant": "Ge", "share": 50, "cations": 4}, "added_cations_1e14_per_cm2": {"Ge": 1.81, "V": 1.81}, "method": "Learned potentials made this structure. NEP89 quenched the two films, and PET-MAD relaxed them, and then, with every mass set to 25 u, melted the middle of the stack at 5000 K, held it at 3200 K for 4.5 ps, cooled it to 1400 K in 9 ps and then to 100 K, and relaxed it. r²SCAN at 500 eV (PAW, Γ point, dipole correction) then relaxed it for up to 12 steps, towards 0.12 eV/Å. Atoms tagged 0 stayed where the potentials put them, and those tagged 2 moved as one body. The undoped stacks' and crystalline oxides' values were calculated beforehand in the DFT code, with the same PAW files. A threshold shift is the vacuum step of a blank, which is the same stack with a layer of HfO₂, less this stack's. The blank's layer has as many cations as this one. What HSE06 adds to the blank is taken from a blank with eight. No cell was tested for whether bonds still join the silica to the hafnia.", "check_against_measurements": "At this dose the method failed its check. With La, Al and Y, mean shifts from the blank were 0.165 V off, where predicting no shift gives 0.166, though the three came out in the measured order. From the stack with no layer, which wasn't the check's zero, they were 0.05 V off. The measured values were interpolated or scaled from other doses, and the other elements and quantities are unchecked at this one. No measured shift was compared for Ge. No measured shift was compared for V.", "limits": "There is no silicon channel, gate metal or fixed charge, and the layer was put at the interface by hand. The potentials have no explicit long-range electrostatics. PET-MAD's energies favour large dipoles more than r²SCAN's do, so it probably exaggerates differences between layers. The slab's free faces can set its gap. The melt's height is fixed by an assumed volume for each oxide, which the added thickness mostly repeats.", "note": "This is one small glass. Its step scatters from glass to glass by 0.6 to 1.2 V, depending on the layer, so only the mean of many is a prediction. A state's shares are as the DFT code divides it among the atoms, and another division would give other shares.", "zero_of_the_shifts": "The blank only adds HfO₂ to HfO₂, which should shift nothing, yet its vacuum step lies 0.21 ± 0.05 V from that of the stack with no layer, for an unknown cause. So the zero of these shifts is unsure by about that much, and those from the blank were mostly more negative than the measured ones. This layer's mean shift is negative from the blank and positive from the stack with no layer, so the calculation doesn't show which way it moves a threshold.", "threshold_shift_of_all_cells_V": {"mean": -0.14, "standard_error": 0.072, "cells": 121, "mean_from_the_stack_with_no_layer": 0.063}, "r2SCAN": {"vacuum_step_hafnia_less_silica_eV": -0.731, "slab_gap_eV": 2.046, "highest_filled_state_shares": {"O": 0.96, "Si": 0.0, "Hf": 0.04, "V": 0.0, "Ge": 0.0}, "lowest_empty_state_shares": {"O": 0.28, "Si": 0.0, "Hf": 0.02, "V": 0.7, "Ge": 0.0}, "threshold_shift_V": -1.148, "largest_force_left_eV_per_angstrom": 0.541, "dopants": {"Ge": {"effective_coordination_number": 3.87, "oxygen_bond_angstrom": 1.754, "share_of_its_oxygens_on_Si": 0.25, "share_of_its_oxygens_on_Hf": 0.88}, "V": {"effective_coordination_number": 4.09, "oxygen_bond_angstrom": 1.738, "share_of_its_oxygens_on_Si": 0.0, "share_of_its_oxygens_on_Hf": 1.0}}, "Si_O_Si_bridges": 43, "oxygens_on_one_Si": 10, "O_O_bonds": 0}, "structure_from_the_learned_potentials": {"cell_angstrom": [10.5, 10.5, 28.0], "elements": "O Si Si O O Si Si O O Si O O O O O O Si Si O O O O O Si O O O O O Si O O Si Si Si O O O O O Si O Si O O Si O Si O O O O O O Si Si Si O Si O Si O O O O O Si Si Si O O O O O Hf O O O O O Hf O Hf O Hf O O O O Hf O O O O O Hf O Hf Hf O Hf O O Hf Hf O O O O Hf O O Hf O O Hf Hf O Hf Hf O Hf Hf O O O Hf O O O O Hf O Hf O O Hf Hf O O O O O O O V O O O O Ge O O Ge O O V", "tags": "1000100101101101111100110000111110100111001011001001100111001011001001112222122121212212112222211222212112121122122112121111112121122112221111111111111111111", "positions_angstrom": [[1.234, 3.425, 10.64], [0.858, 0.258, 6.479], [0.683, 7.931, 6.131], [0.767, 7.976, 7.761], [4.65, 7.702, 16.912], [5.648, 7.048, 6.386], [1.409, 3.101, 6.544], [4.511, 5.929, 12.248], [6.904, 7.275, 5.333], [1.417, 1.97, 11.407], [0.141, 1.013, 11.326], [8.52, 2.298, 8.007], [5.622, 1.14, 14.305], [5.864, 0.095, 11.724], [2.857, 6.079, 7.851], [2.36, 10.02, 12.544], [2.883, 5.995, 12.099], [6.569, 0.399, 13.151], [8.824, 9.643, 11.758], [1.702, 8.769, 10.167], [10.346, 3.455, 6.286], [1.143, 9.414, 5.597], [1.905, 2.274, 12.896], [9.391, 0.204, 10.664], [4.306, 6.373, 5.73], [8.108, 4.556, 6.785], [7.948, 8.412, 7.418], [8.141, 2.042, 5.533], [6.31, 7.858, 11.44], [8.099, 2.824, 9.501], [9.194, 6.56, 11.489], [2.476, 5.891, 10.518], [5.63, 6.31, 11.172], [8.178, 8.204, 5.797], [5.623, 9.286, 10.835], [1.36, 10.481, 8.002], [1.685, 6.778, 5.603], [2.641, 1.561, 10.322], [6.305, 9.485, 9.402], [2.428, 7.512, 12.437], [8.206, 0.493, 6.087], [6.148, 6.028, 7.534], [10.239, 3.474, 15.905], [6.993, 0.261, 7.182], [2.306, 4.888, 13.085], [2.609, 8.817, 11.488], [1.627, 2.932, 8.131], [8.802, 3.104, 6.61], [9.947, 9.759, 9.444], [5.395, 8.51, 7.115], [6.852, 3.969, 9.036], [8.921, 3.89, 10.459], [4.893, 6.299, 9.723], [9.749, 0.4, 6.601], [2.838, 5.842, 6.257], [2.37, 2.991, 9.536], [8.435, 5.453, 10.619], [6.934, 5.406, 11.333], [6.639, 9.308, 7.85], [1.596, 1.596, 5.911], [2.21, 3.492, 13.918], [2.412, 4.269, 5.971], [4.083, 8.905, 10.821], [8.253, 1.36, 10.254], [9.667, 7.594, 5.608], [8.064, 9.692, 5.092], [3.482, 5.588, 9.282], [0.899, 9.18, 8.852], [7.376, 5.182, 8.102], [8.322, 6.049, 9.089], [9.61, 4.906, 16.329], [3.65, 3.965, 9.315], [4.629, 6.63, 21.096], [4.299, 8.38, 22.907], [3.15, 10.13, 22.482], [7.107, 4.88, 22.861], [5.513, 10.197, 17.262], [9.552, 8.383, 22.905], [7.15, 10.134, 20.902], [8.489, 1.359, 18.39], [0.486, 1.38, 21.375], [1.875, 6.615, 17.117], [5.743, 4.879, 21.383], [6.458, 5.18, 17.041], [3.153, 3.13, 22.479], [1.855, 4.886, 22.858], [7.75, 1.473, 13.183], [7.156, 6.624, 20.9], [8.54, 9.13, 18.588], [5.304, 3.435, 18.142], [4.626, 3.13, 21.088], [4.625, 10.133, 21.097], [9.877, 6.634, 21.092], [1.854, 1.38, 22.848], [9.551, 4.886, 22.908], [1.35, 8.683, 17.013], [0.799, 1.431, 19.243], [8.406, 6.63, 22.485], [5.741, 1.382, 21.386], [9.549, 1.376, 22.903], [8.404, 3.131, 22.49], [5.895, 2.551, 16.432], [1.901, 3.134, 20.895], [8.228, 7.948, 12.579], [10.322, 6.149, 17.813], [7.156, 3.131, 20.903], [3.547, 8.093, 19.287], [9.877, 3.134, 21.099], [4.251, 9.522, 14.73], [7.277, 2.487, 14.865], [9.87, 10.13, 21.086], [7.11, 8.38, 22.853], [2.002, 3.102, 18.749], [1.901, 10.127, 20.894], [1.905, 6.63, 20.895], [6.817, 6.541, 18.604], [4.088, 1.508, 15.746], [4.295, 1.385, 22.907], [5.957, 8.783, 15.422], [3.153, 6.629, 22.483], [5.828, 1.663, 19.191], [7.42, 5.922, 15.33], [2.585, 6.401, 18.964], [9.98, 7.747, 16.552], [0.904, 4.873, 19.096], [10.416, 10.221, 17.065], [0.492, 4.884, 21.38], [3.516, 2.287, 17.627], [1.858, 8.382, 22.852], [0.462, 2.742, 17.243], [0.772, 7.783, 18.946], [8.404, 10.13, 22.484], [7.107, 1.384, 22.862], [6.962, 0.066, 18.731], [2.343, 0.802, 15.129], [4.297, 4.876, 22.902], [0.49, 8.384, 21.377], [5.739, 8.382, 21.383], [5.981, 7.017, 14.599], [6.022, 8.541, 19.157], [5.892, 4.934, 19.364], [8.66, 6.104, 18.737], [9.108, 2.386, 15.612], [7.772, 10.096, 16.183], [7.359, 7.66, 16.773], [4.376, 8.906, 18.01], [7.271, 4.29, 14.269], [8.663, 7.152, 14.26], [3.476, 4.559, 18.655], [6.95, 9.399, 13.703], [10.135, 1.213, 17.938], [2.964, 9.8, 17.456], [1.558, 8.617, 15.044], [2.556, 9.791, 14.291], [0.9, 3.683, 14.846], [3.523, 3.162, 14.799], [8.712, 8.921, 16.957]]}, "structure_after_r2SCAN": {"cell_angstrom": [10.5, 10.5, 28.0], "elements": "O Si Si O O Si Si O O Si O O O O O O Si Si O O O O O Si O O O O O Si O O Si Si Si O O O O O Si O Si O O Si O Si O O O O O O Si Si Si O Si O Si O O O O O Si Si Si O O O O O Hf O O O O O Hf O Hf O Hf O O O O Hf O O O O O Hf O Hf Hf O Hf O O Hf Hf O O O O Hf O O Hf O O Hf Hf O Hf Hf O Hf Hf O O O Hf O O O O Hf O Hf O O Hf Hf O O O O O O O V O O O O Ge O O Ge O O V", "tags": "1000100101101101111100110000111110100111001011001001100111001011001001112222122121212212112222211222212112121122122112121111112121122112221111111111111111111", "positions_angstrom": [[1.217, 3.486, 10.637], [0.858, 0.258, 6.479], [0.683, 7.931, 6.131], [0.767, 7.976, 7.761], [4.769, 7.963, 17.094], [5.648, 7.048, 6.386], [1.409, 3.101, 6.544], [4.492, 6.069, 12.24], [6.904, 7.275, 5.333], [1.41, 2.047, 11.443], [0.129, 1.094, 11.342], [8.52, 2.298, 8.007], [5.656, 1.036, 14.545], [5.949, 0.075, 11.863], [2.857, 6.079, 7.851], [2.333, 10.16, 12.427], [2.868, 6.126, 12.067], [6.589, 0.355, 13.344], [8.856, 9.672, 11.802], [1.794, 8.803, 10.101], [10.346, 3.455, 6.286], [1.143, 9.414, 5.597], [1.864, 2.404, 12.94], [9.407, 0.234, 10.698], [4.306, 6.373, 5.73], [8.108, 4.556, 6.785], [7.948, 8.412, 7.418], [8.141, 2.042, 5.533], [6.373, 7.88, 11.465], [8.095, 2.825, 9.501], [9.171, 6.551, 11.501], [2.485, 5.978, 10.49], [5.642, 6.36, 11.174], [8.178, 8.204, 5.797], [5.695, 9.325, 10.885], [1.36, 10.481, 8.002], [1.685, 6.778, 5.603], [2.638, 1.631, 10.367], [6.342, 9.505, 9.423], [2.371, 7.626, 12.394], [8.206, 0.493, 6.087], [6.148, 6.028, 7.534], [10.345, 3.83, 16.011], [6.993, 0.261, 7.182], [2.284, 5.017, 13.03], [2.645, 8.917, 11.444], [1.627, 2.932, 8.131], [8.802, 3.104, 6.61], [9.974, 9.767, 9.494], [5.395, 8.51, 7.115], [6.852, 3.969, 9.036], [8.906, 3.892, 10.466], [4.917, 6.329, 9.719], [9.749, 0.4, 6.601], [2.838, 5.842, 6.257], [2.354, 3.034, 9.544], [8.412, 5.452, 10.629], [6.907, 5.4, 11.337], [6.639, 9.308, 7.85], [1.596, 1.596, 5.911], [2.173, 3.667, 13.912], [2.412, 4.269, 5.971], [4.15, 8.962, 10.852], [8.247, 1.365, 10.265], [9.667, 7.594, 5.608], [8.064, 9.692, 5.092], [3.498, 5.625, 9.283], [0.899, 9.18, 8.852], [7.376, 5.182, 8.102], [8.305, 6.051, 9.1], [9.677, 5.259, 16.403], [3.642, 4.002, 9.337], [4.682, 7.18, 21.171], [4.352, 8.929, 22.982], [3.204, 10.68, 22.556], [7.161, 5.43, 22.936], [5.501, 10.698, 17.439], [9.606, 8.933, 22.979], [7.204, 10.683, 20.976], [8.579, 1.791, 18.565], [0.54, 1.93, 21.45], [1.909, 7.119, 17.149], [5.797, 5.429, 21.457], [6.55, 5.494, 17.133], [3.207, 3.679, 22.554], [1.909, 5.435, 22.932], [7.796, 1.403, 13.401], [7.21, 7.174, 20.974], [8.481, 9.52, 18.524], [5.398, 3.938, 18.204], [4.68, 3.68, 21.163], [4.678, 10.682, 21.171], [9.931, 7.183, 21.166], [1.908, 1.93, 22.922], [9.605, 5.435, 22.982], [1.32, 9.158, 16.943], [0.828, 1.985, 19.324], [8.46, 7.18, 22.559], [5.795, 1.932, 21.461], [9.603, 1.926, 22.978], [8.458, 3.681, 22.564], [5.985, 2.858, 16.505], [1.954, 3.684, 20.97], [8.284, 7.972, 12.638], [10.37, 6.639, 17.891], [7.21, 3.68, 20.978], [3.579, 8.686, 19.368], [9.93, 3.684, 21.174], [4.142, 9.008, 14.276], [7.496, 2.288, 15.176], [9.924, 10.68, 21.161], [7.164, 8.93, 22.928], [2.091, 3.636, 18.86], [1.954, 10.677, 20.969], [1.959, 7.179, 20.969], [6.823, 7.049, 18.642], [4.184, 1.904, 15.919], [4.349, 1.934, 22.982], [5.718, 8.461, 15.234], [3.207, 7.179, 22.557], [5.913, 2.202, 19.271], [7.633, 5.865, 15.408], [2.633, 6.958, 19.011], [9.949, 8.21, 16.581], [0.966, 5.409, 19.17], [10.519, 10.722, 17.165], [0.545, 5.434, 21.455], [3.603, 2.786, 17.728], [1.911, 8.932, 22.926], [0.681, 3.264, 17.323], [0.792, 8.252, 18.962], [8.458, 10.679, 22.558], [7.161, 1.934, 22.937], [7.012, 0.558, 18.857], [2.817, 0.873, 15.002], [4.351, 5.426, 22.977], [0.544, 8.934, 21.451], [5.793, 8.931, 21.458], [6.072, 6.749, 14.526], [6.067, 9.02, 19.242], [5.905, 5.482, 19.426], [8.662, 6.591, 18.722], [9.323, 2.58, 15.993], [7.91, 10.73, 16.227], [7.323, 8.076, 16.646], [4.449, 9.348, 18.041], [7.58, 4.13, 14.571], [8.752, 7.102, 14.266], [3.529, 5.106, 18.703], [6.996, 9.337, 13.852], [10.197, 1.727, 17.975], [3.055, 10.118, 17.319], [1.404, 9.048, 14.984], [2.638, 9.891, 14.155], [0.829, 3.934, 14.779], [3.463, 3.416, 14.85], [8.607, 9.34, 16.889]]}, "run_times": ["melt and quench of 2 cells with the learned potential PET-MAD, 64 runs (157 atoms): 1,964 to 4,456 s each on 4 vCPUs (AMD EPYC, Intel Xeon).", "r²SCAN relaxation, 128 runs (157 atoms): 90 to 927 s each on 16 vCPUs (AMD EPYC, Intel Xeon).", "HSE06 single point, 4 runs (157 atoms): 409 to 701 s each on 16 vCPUs (AMD EPYC)."]}